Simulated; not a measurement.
{"formula": "Zr6Sb2P", "space_group": "P-62m", "property": "electric field gradients and quadrupole couplings", "method": {"name": "r²SCAN", "program": "dft", "known_error": "In our tests on 74 crystals, 83 quadrupole couplings of various elements lay typically 10% from the measured ones, and within 25% four times in five, though small ones can be far off."}, "notes": ["The gradients are for atoms at rest. Vzz is the tensor's principal value of largest size. A coupling is the size of eQVzz/h, for the isotope's tabulated quadrupole moment Q (Stone, IAEA, INDC(NDS)-0833, 2021). A site's number counts its element's sites in the structure's order.", "Spin–orbit coupling is left out, which can move the gradients at and beside Sb. In our tests it moved some heavy elements' by next to nothing, and Bi's in Bi₂Se₃ by over half."], "caution": "Some of these results are doubtful; see the notes after them.", "structure": {"cell": {"a": 7.575, "c": 3.859}, "sites": [["Zr", "3f", 0.2413, 0, 0], ["Zr", "3g", 0.6124, 0, 0.5], ["Sb", "2c", "1/3", "2/3", 0], ["P", "1b", 0, 0, 0.5]], "relaxed_in": "r²SCAN", "starting_structure": "a guess, made by putting other elements into another crystal's structure, and relaxing or resizing it with learned potentials"}, "values": {"sites": {"Zr1": {"Vzz_1e21_V_per_m2": -1.92, "asymmetry": 0.39, "isotope": "91Zr", "quadrupole_coupling_size_MHz": 8.17, "highest_NQR_line_MHz": 2.38}, "Zr2": {"Vzz_1e21_V_per_m2": 4.19, "asymmetry": 0.37, "isotope": "91Zr", "quadrupole_coupling_size_MHz": 17.8, "highest_NQR_line_MHz": 5.21}, "Sb": {"Vzz_1e21_V_per_m2": 1.58, "asymmetry": 0.0, "Vzz_axis": "along c", "isotope": "121Sb", "quadrupole_coupling_size_MHz": 20.8, "highest_NQR_line_MHz": 6.23}, "P": {"Vzz_1e21_V_per_m2": -2.4, "asymmetry": 0.0}}}, "ground_state": {"method": "r²SCAN", "program": "dft", "energy_above_hull_meV_per_atom": 1, "magnetic_order": "none"}, "notes_on_the_results": {"notes": ["By Löwdin's projections, Sb's p orbital along the axis of Vzz holds 1.25 electrons, and the two across it 1.26 each on average. These counts move charge from anions to cations, so they compare only between sites with like neighbours, and to about 0.03 electron. In our tests an imbalance of under 0.2 electron followed the gradient poorly.", "At Zr1, Zr2 and P, a coarser mesh of k-points may change the gradient by up to a quarter, or by 0.04 × 10²¹ V/m² where it is small."]}, "run_times": {"this_property": ["r²SCAN single point with electric field gradients (9 atoms, 2,541 k-points): 18 s on 16 vCPUs (AMD EPYC).", "r²SCAN single point with electric field gradients (9 atoms, 1,377 k-points): 37 s on 4 vCPUs (AMD EPYC).", "r²SCAN single point (9 atoms, 637 k-points): 25 s on 4 vCPUs (AMD EPYC).", "Together these used 8.9 vCPU-minutes."]}}